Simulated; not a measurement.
{"formula": "WGe2", "space_group": "I4/mmm", "property": "surface energy and work function", "of": {"face": "(0 0 1)", "termination": "Ge, with W at 1.33 Å beneath it as cut"}, "method": {"name": "r²SCAN on a slab", "program": "dft", "known_error": "In our r²SCAN tests, work functions were 0.2 eV too low on average and up to 0.7 (37 faces of 16 crystals), and five elements' mean surface energies within 21% of measurement; compounds' are untested."}, "notes": ["The surface stress is rough: in our test on one face of a metal, it went from 0.8 to 1.9 N/m with the mesh and the thickness.", "The cut breaks 36.2 Ge–Ge (2.75 Å) and 18.1 W–Ge (2.76 Å) bonds per nm², for the two new faces together.", "The slab is bare and stoichiometric. A learned potential (PET-OMat) chose its cut and starting positions, from which r²SCAN relaxed it. A reconstruction may have been missed, and no other thickness was tried.", "The values leave out spin–orbit coupling.", "The remaining notes are on the crystal's structure and ground state.", "The measured crystal that matches it was made under high pressure, and may be only metastable at normal pressure.", "A real form can lie above another if it is made at high pressure or temperature. DFT can also misrank two forms, as r²SCAN puts rutile above anatase, and hcp Co above bcc."], "caution": "The crystal's structure or ground state is in some doubt; see the notes after the results.", "structure": {"cell": {"a": 3.323, "c": 8.179}, "sites": [["W", "2a", 0, 0, 0], ["Ge", "4e", 0, 0, 0.3377]], "relaxed_in": "r²SCAN", "starting_structure": "a calculated one from the Materials Project", "slab": {"atoms": 12, "thickness_A": 16.4, "surface_cell": {"a": 3.32, "b": 3.32, "gamma": 90.0}}}, "values": {"surface_energy_J_per_m2": 1.67, "work_function_eV": 4.58, "tensile_surface_stress_averaged_over_directions_N_per_m": 2.5, "outer_atoms_move_out_from_slab_middle_A": {"Ge": 0.04}}, "ground_state": {"method": "r²SCAN", "program": "dft", "energy_above_hull_meV_per_atom": 127, "magnetic_order": "none"}, "notes_on_the_results": {"notes": ["The remaining notes are on the crystal's structure and ground state.", "Another structure of this formula, one from the Materials Project in space group Pnma, lies 58 meV per atom below the crystal."]}, "run_times": {"this_property": ["The learned potential PET-OMat, first guess at the structure, which DFT may not use (3 atoms): 9 s on 4 vCPUs (AMD EPYC).", "The learned potential PET-OMat, screening and relaxations of candidate slabs, 3 runs (at most 112 atoms): from 37 s (1 face) to 1.7 min (12 faces) on 16 vCPUs (AMD EPYC), summing to 3.0 min.", "r²SCAN relaxation in a fixed cell, 3 runs (cell with vacuum): from 6 s (12 atoms, 121 k-points, 4 steps) to 20 s (21 atoms, 64 k-points, 5 steps) on 16 vCPUs (AMD EPYC), summing to 43 s.", "r²SCAN single point, 4 runs: from 24 s (3 atoms, 4,032 k-points) to 33 s (3 atoms, 6,358 k-points) on 4 vCPUs (AMD EPYC), summing to 1.9 min.", "r²SCAN single point, 2 runs (cell with vacuum): 20 s (15 atoms, 289 k-points) and 20 s (21 atoms, 144 k-points) on 16 vCPUs (AMD EPYC).", "Together these used 77 vCPU-minutes.", "These runs were for 3 cuts of its faces together."]}}